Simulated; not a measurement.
{"formula": "TlAgSr2Br6", "space_group": "R3", "property": "spin–orbit splittings at the band edges", "method": {"name": "r²SCAN with spin–orbit coupling", "program": "dft", "known_error": "In our tests on 11 semiconductors with no atom heavier than tellurium, r²SCAN's split-off energies were typically 5% under the measured ones (in Carrier and Wei, arXiv:cond-mat/0403409), while its gaps are usually too narrow, and its spin splittings have had only one test against measurement (Sakano et al., arXiv:1205.3005)."}, "notes": ["The bands, and so the gap, were made self-consistent with spin–orbit coupling, with no atom moved.", "Coordinates of k are in the reciprocal axes of the conventional cell.", "The remaining notes are on the crystal's structure and ground state.", "r²SCAN+rVV10 puts Cu's and Ag's filled d levels too high, so such a compound's gap is typically 1 to 2 eV too narrow, and can close.", "With spin–orbit coupling a gap in r²SCAN+rVV10 is usually too narrow, so it needn't be nearer the real one than the gap without."], "values": {"r²SCAN_gap_without_the_coupling_eV": 3.64, "r²SCAN_gap_with_the_coupling_eV": 3.47, "valence_top_at": "near k = (0, 0.46, 1.04)", "conduction_bottom_at": "zone-boundary point k = (0, 0, 1.5)", "valence_spin_splitting_meV": 10, "valence_spin_splitting_coefficient_α_eV_Å": 0.14, "conduction_spin_splitting_meV": 0, "conduction_spin_splitting_coefficient_α_eV_Å": 0.13}, "structure": {"cell": {"a": 7.659, "c": 20.608}, "sites": [["Tl", "3a", 0, 0, 0], ["Ag", "3a", 0, 0, 0.4863], ["Sr", "3a", 0, 0, 0.2913], ["Sr", "3a", 0, 0, 0.8024], ["Br", "9b", 0.0148, 0.3321, 0.555], ["Br", "9b", 0.0262, 0.6327, 0.0593]], "relaxed_in": "r²SCAN+rVV10", "starting_structure": "a calculated one from the Alexandria database"}, "ground_state": {"method": "r²SCAN+rVV10", "program": "dft", "energy_above_hull_meV_per_atom": 81, "magnetic_order": "none"}, "notes_on_the_results": {"notes": ["Without the coupling, neither edge is a threefold level that lies clear of the other bands, so no split-off energy is given.", "Spins at the valence edge: the band's two branches lie 10 meV apart. The edge lies 0.041 Å⁻¹ from the zone-boundary point k = (0, 0.5, 1), where time reversal makes them meet, and 3.0 meV higher than the band there. Near that point they part by 2αk, with a linear coefficient α of 0.14 eV Å roughly along [1 2 0] and under 0.05 across it. The spins mix Rashba's pattern with a radial one. Their component along any one axis makes up at most 83% of their squared length, with each direction of k weighted by its splitting squared. The points that are equivalent to it, or nearly, have other axes, and over them all the share is 46%. Rashba's pattern makes up 29% of the spins' squared length, with the same weights.", "Spins at the conduction edge: the band's two branches lie within 1 meV of each other. Near the zone-boundary point k = (0, 0, 1.5) they part by 2αk, with a linear coefficient α of 0.13 eV Å across [0 0 1] and under 0.05 along it. The spins circle round the point at right angles to k, in Rashba's pattern. Their component along any one axis makes up at most 47% of their squared length, with each direction of k weighted by its splitting squared. Rashba's pattern makes up 95% of the spins' squared length, with the same weights."]}, "run_times": {"this_property": ["r²SCAN single point, 2 runs (10 atoms): 9 s (3×3×3 k-mesh) and 23 s (5×5×5 k-mesh) on 4 vCPUs (Intel Xeon).", "r²SCAN single point with band energies, 3 runs (10 atoms, 3×3×3 k-mesh): from 22 s (bands at 30 k-points) to 32 s (bands at 52 k-points) on 4 vCPUs (Intel Xeon), summing to 79 s.", "r²SCAN+SOC single point with band energies (10 atoms, 3×3×3 k-mesh, with a search for the band edges over many further k-points): 20 s on 16 vCPUs (AMD EPYC).", "Together these used 13 vCPU-minutes."]}}